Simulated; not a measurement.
{"formula": "Ca6Ni2Bi", "space_group": "Immm", "property": "electric field gradients and quadrupole couplings", "method": {"name": "r²SCAN", "program": "our DFT code", "known_error": "In our tests on 74 crystals, 83 quadrupole couplings of various elements lay typically 10% from the measured ones, and within 25% four times in five, though small ones can be far off."}, "notes": ["The gradients are for atoms at rest. Vzz is the tensor's principal value of largest size. A coupling is the size of eQVzz/h, for the isotope's tabulated quadrupole moment Q (Stone, IAEA, INDC(NDS)-0833, 2021, and for Bi arXiv:2503.19488). A site's number counts its element's sites in the structure's order. The gradients are calculated with harder PAW data than usual, which can change the gradients at elements other than Bi by about a tenth.", "Spin–orbit coupling is left out, which can move the gradients at and beside Bi. In our tests it moved some heavy elements' by next to nothing, and Bi's in Bi₂Se₃ by over half."], "caution": "Some of these results are doubtful; see the notes after them.", "structure": {"cell": {"a": 9.738, "b": 10.208, "c": 10.404}, "sites": [["Ca", "8l", 0, 0.2829, 0.2255], ["Ca", "8m", 0.1971, 0, 0.1768], ["Ca", "8n", 0.2934, 0.3169, 0], ["Ni", "4g", 0, 0.1112, 0], ["Ni", "4i", 0, 0, 0.3908], ["Bi", "2b", 0, 0.5, 0.5], ["Bi", "2d", 0.5, 0, 0.5]], "relaxed_in": "r²SCAN", "starting_structure": "a calculated one from the Alexandria database"}, "values": {"sites": {"Ca1": {"Vzz_1e21_V_per_m2": -1.19, "asymmetry": 0.72, "isotope": "43Ca", "quadrupole_coupling_size_MHz": 1.17, "highest_NQR_line_MHz": 0.237}, "Ca2": {"Vzz_1e21_V_per_m2": -0.95, "asymmetry": 0.09, "isotope": "43Ca", "quadrupole_coupling_size_MHz": 0.934, "highest_NQR_line_MHz": 0.2}, "Ca3": {"Vzz_1e21_V_per_m2": -2.57, "asymmetry": 0.46, "isotope": "43Ca", "quadrupole_coupling_size_MHz": 2.53, "highest_NQR_line_MHz": 0.531}, "Ni1": {"Vzz_1e21_V_per_m2": -1.79, "asymmetry": 0.33, "isotope": "61Ni", "quadrupole_coupling_size_MHz": 7.0, "highest_NQR_line_MHz": 3.56}, "Ni2": {"Vzz_1e21_V_per_m2": -1.99, "asymmetry": 0.93, "isotope": "61Ni", "quadrupole_coupling_size_MHz": 7.79, "highest_NQR_line_MHz": 4.42}, "Bi1": {"Vzz_1e21_V_per_m2": -15.8, "asymmetry": 0.97, "Vzz_axis": "along a", "isotope": "209Bi", "quadrupole_coupling_size_MHz": 161, "highest_NQR_line_MHz": 24.7}, "Bi2": {"Vzz_1e21_V_per_m2": 7.13, "asymmetry": 0.94, "Vzz_axis": "along a", "isotope": "209Bi", "quadrupole_coupling_size_MHz": 72.7, "highest_NQR_line_MHz": 11.2}}}, "ground_state": {"method": "r²SCAN", "program": "our DFT code", "energy_above_hull_meV_per_atom": 64, "magnetic_order": "none"}, "notes_on_the_results": {"notes": ["By Löwdin's projections, Bi1's p orbital along the axis of Vzz holds 1.43 electrons, and the two across it 1.40 each on average; Bi2's p orbital along the axis of Vzz holds 1.37 electrons, and the two across it 1.39 each on average. These counts move charge from anions to cations, so they compare only between sites with like neighbours, and to about 0.03 electron. In our tests an imbalance of under 0.2 electron followed the gradient poorly.", "The gradient at Ni1 and Ni2 is less sure than the known error says. In our repeats of gradients over 0.3 × 10²¹ V/m² that passed our other checks, our DFT code's and VASP's sizes differed by over a quarter at 17 of 48 sites of Ni and 12 of 44 of Ir, against 4% of all others.", "At Ca1, Ca2, Ca3, Ni1 and Ni2, a coarser mesh of k-points may change the gradient by up to a quarter, or by 0.04 × 10²¹ V/m² where it is small.", "Where the asymmetry is near 1, Vzz's sign and axis say little."]}, "run_times": {"this_property": ["Our DFT code, r²SCAN single point with electric field gradients, 2 runs (18 atoms, 800 eV cutoff): 41 s (192 k-points) and 53 s (384 k-points) on 16 vCPUs (AMD EPYC).", "Our DFT code, r²SCAN single point (18 atoms, 192 k-points): 16 s on 16 vCPUs (AMD EPYC).", "Together these used 29 vCPU-minutes."]}}